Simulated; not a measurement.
{"material": "amorphous Sm₀.₉Sc₀.₁O₁.₅ on 4H-SiC", "family": "amorphous insulators on GaN and silicon carbide", "design": {"channel": "4H-SiC", "host": "Sm", "guest": "Sc", "share": 0.1, "nitrogen": 0}, "what": "one cell of amorphous Sm₀.₉Sc₀.₁O₁.₅", "formula": "Sc4Sm34O57", "method": "Quenched from the melt with the learned potential PET-MAD, which also gave the vibrations, and relaxed with its cell in r²SCAN (our DFT code). The gap with vibrations is from one snapshot, so its difference from the gap at rest is noisy. A gap is at Γ. It passes over one filled level for every 20 anions, and up to as many empty ones that are spread over fewer than ten atoms. The optical permittivity is from r²SCAN in VASP.", "check_against_measurements": {"summary": "Barriers for holes were compared with 18 photoemission values from three groups, mostly of simple oxides on GaN. A change of insulator within one group's values was 0.63 eV off, against 1.03 eV for predicting no change, but among the metal oxides alone it was hardly better than predicting no change. Barriers for electrons failed the same check (1.6 eV off, no better than no change), and oxynitrides, the interface's own dipole and the other properties are unchecked.", "properties": {"barrier for holes": {"bar": "missed, with an error in a change of 0.63 eV, where 0.5 was allowed and predicting no change gives 1.03", "least_change_taken_as_resolved": "0.65 eV"}}, "failed": {"barrier for electrons": "an error in a change of 1.63 eV, against a bar of 0.50 and 1.60 for predicting no change"}}, "known_limit": "Against 12 measured cases on GaN and SiC, ten of this method's conduction edges were within about 0.8 eV, as often high as low. MgO's was about 3 eV too low, and that of an oxide of Al and Ti 1.5 eV too high. So a change in the barrier for electrons between insulators was no better than predicting none. Where our DFT code holds a lanthanide's 4f shell in the core, it uses pslibrary's PAW files with an added f projector. That projector was set by agreement with VASP, so a repeat in VASP isn't wholly independent.", "caveats": ["The learned potential treated Sm as Y. DFT has Sm with its 4f shell in the core, so the edges leave out any 4f levels.", "By our own rule, a cell is partly crystallised if its cations' strongest Bragg peak is over half a perfect crystal's. Glassy ones have 0.15 to 0.4 of it, and some lie between.", "The hybrid's gaps of these glasses can miss those of real films by about 2 eV either way. Silica's is 9.9 eV against a measured 8.9 (Afanas'ev and Stesmans, 2000), and MgO's barriers on GaN are 2.3 eV for holes and 0.1 for electrons, against a measured 1.2 and 2.8 (Supardan and colleagues, 2019)."], "quench_ps": 13.8, "partly_crystallised": false, "density_g_cm3": 6.577, "optical_permittivity_zz": 3.87, "gap_ev": {"r2scan": 3.744, "hse06": 4.724, "dielectric_dependent_pbe0": 5.529, "dielectric_dependent_pbe0_with_vibrations": 5.204}, "cations": {"Sc": {"anions_around": 5.25, "median_bond_angstrom": 2.091}, "Sm": {"anions_around": 6.029, "median_bond_angstrom": 2.353}}, "largest_force_left_ev_angstrom": 0.054, "structure_from_learned_potential": {"lattice_angstrom": [[11.355, 0.0, 0.0], [0.0, 11.355, 0.0], [0.0, 0.0, 11.355]], "sites_fractional": [["O", 0.1352, 0.5072, 0.4122], ["O", 0.1657, 0.4892, 0.1121], ["Sm", 0.8825, 0.9982, 0.7843], ["Sm", 0.7434, 0.5302, 0.7424], ["Sm", 0.0816, 0.5953, 0.2447], ["O", 0.4601, 0.7381, 0.1011], ["Sm", 0.7583, 0.3045, 0.9426], ["O", 0.6255, 0.2049, 0.8057], ["Sm", 0.8347, 0.2837, 0.2884], ["Sm", 0.9928, 0.2953, 0.7603], ["Sm", 0.2283, 0.1649, 0.2537], ["Sc", 0.011, 0.6887, 0.7505], ["O", 0.7691, 0.3977, 0.1307], ["O", 0.5865, 0.7648, 0.326], ["Sm", 0.2326, 0.8682, 0.3218], ["Sm", 0.7658, 0.0248, 0.0698], ["Sm", 0.0634, 0.1514, 0.4998], ["O", 0.2145, 0.7839, 0.154], ["O", 0.3196, 0.7281, 0.4272], ["O", 0.1329, 0.7933, 0.6639], ["O", 0.5604, 0.2545, 0.578], ["Sm", 0.2854, 0.8692, 0.7622], ["Sm", 0.7846, 0.5722, 0.2069], ["O", 0.5115, 0.0307, 0.4267], ["O", 0.2223, 0.9091, 0.9313], ["Sc", 0.9729, 0.4332, 0.4776], ["O", 0.9525, 0.8262, 0.8454], ["O", 0.715, 0.9888, 0.6637], ["Sm", 0.0856, 0.8083, 0.0095], ["O", 0.3004, 0.0473, 0.6827], ["O", 0.6642, 0.6887, 0.8303], ["Sc", 0.2605, 0.5484, 0.7991], ["Sm", 0.6479, 0.9033, 0.4673], ["Sm", 0.5761, 0.3641, 0.1649], ["Sm", 0.9397, 0.9346, 0.2773], ["O", 0.8409, 0.1235, 0.9204], ["Sm", 0.2618, 0.3965, 0.5124], ["O", 0.9743, 0.5859, 0.6013], ["O", 0.0079, 0.2703, 0.3726], ["Sm", 0.5043, 0.3537, 0.7632], ["Sm", 0.2485, 0.1956, 0.8027], ["Sm", 0.0158, 0.1479, 0.0228], ["Sm", 0.4411, 0.6418, 0.586], ["O", 0.4562, 0.936, 0.8722], ["O", 0.991, 0.957, 0.0765], ["O", 0.3362, 0.007, 0.2204], ["O", 0.132, 0.6467, 0.8761], ["O", 0.3906, 0.4722, 0.8842], ["O", 0.1606, 0.3934, 0.8484], ["O", 0.3958, 0.23, 0.9159], ["O", 0.2625, 0.5571, 0.6252], ["O", 0.6333, 0.2577, 0.3166], ["O", 0.5618, 0.9741, 0.1105], ["Sm", 0.3647, 0.8938, 0.059], ["Sm", 0.032, 0.4982, 0.9733], ["O", 0.6344, 0.4507, 0.8898], ["O", 0.8091, 0.3456, 0.7459], ["Sm", 0.6061, 0.4019, 0.4607], ["O", 0.8101, 0.9766, 0.4012], ["O", 0.7986, 0.3521, 0.4884], ["O", 0.7312, 0.9148, 0.9086], ["O", 0.921, 0.4978, 0.3144], ["Sm", 0.533, 0.104, 0.9321], ["O", 0.8934, 0.5877, 0.8523], ["O", 0.9493, 0.3291, 0.9573], ["O", 0.5516, 0.7961, 0.5959], ["O", 0.1102, 0.0241, 0.3477], ["O", 0.6373, 0.1939, 0.0683], ["O", 0.0842, 0.3285, 0.591], ["O", 0.062, 0.7684, 0.3527], ["O", 0.266, 0.2078, 0.443], ["O", 0.579, 0.5027, 0.6367], ["O", 0.8821, 0.1309, 0.1845], ["O", 0.6222, 0.5112, 0.2957], ["Sm", 0.5177, 0.605, 0.9542], ["Sm", 0.602, 0.8589, 0.7687], ["O", 0.6746, 0.6566, 0.0736], ["O", 0.9261, 0.1365, 0.6417], ["O", 0.0704, 0.1308, 0.8347], ["Sm", 0.4078, 0.1371, 0.5532], ["O", 0.4024, 0.2539, 0.196], ["Sm", 0.4539, 0.6166, 0.2811], ["Sm", 0.5176, 0.1063, 0.2503], ["Sm", 0.3058, 0.372, 0.0447], ["Sc", 0.6171, 0.8069, 0.1626], ["O", 0.3423, 0.2971, 0.6671], ["O", 0.3898, 0.6957, 0.78], ["O", 0.4248, 0.4933, 0.4374], ["O", 0.9542, 0.6481, 0.0947], ["Sm", 0.8079, 0.739, 0.9587], ["O", 0.1791, 0.2218, 0.0822], ["O", 0.7894, 0.8515, 0.159], ["Sm", 0.7366, 0.1949, 0.633], ["Sm", 0.1383, 0.675, 0.5142], ["O", 0.4449, 0.4961, 0.12]]}, "structure_after_r2scan": {"lattice_angstrom": [[11.655, -0.145, 0.169], [-0.145, 11.538, 0.042], [0.169, 0.042, 11.652]], "sites_fractional": [["O", 0.1324, 0.5012, 0.4148], ["O", 0.1637, 0.4815, 0.1115], ["Sm", 0.8805, 0.0014, 0.7859], ["Sm", 0.7523, 0.5308, 0.7331], ["Sm", 0.0843, 0.5926, 0.2458], ["O", 0.455, 0.7418, 0.101], ["Sm", 0.7634, 0.3129, 0.9418], ["O", 0.6347, 0.215, 0.8035], ["Sm", 0.8335, 0.2977, 0.2809], ["Sm", 0.0082, 0.2984, 0.7604], ["Sm", 0.2296, 0.1693, 0.2499], ["Sc", 0.012, 0.6906, 0.7531], ["O", 0.7761, 0.4182, 0.1276], ["O", 0.5815, 0.763, 0.3205], ["Sm", 0.2352, 0.871, 0.323], ["Sm", 0.7702, 0.022, 0.0793], ["Sm", 0.0523, 0.1502, 0.4915], ["O", 0.2093, 0.7981, 0.1504], ["O", 0.3169, 0.72, 0.4169], ["O", 0.1304, 0.7903, 0.661], ["O", 0.5522, 0.2521, 0.5824], ["Sm", 0.2809, 0.8437, 0.7672], ["Sm", 0.7839, 0.5952, 0.2155], ["O", 0.5136, 0.032, 0.4221], ["O", 0.2225, 0.9337, 0.9261], ["Sc", 0.9698, 0.4302, 0.4753], ["O", 0.9537, 0.8273, 0.8405], ["O", 0.7114, 0.9951, 0.6702], ["Sm", 0.0822, 0.8176, 0.007], ["O", 0.3129, 0.0151, 0.6823], ["O", 0.6712, 0.6886, 0.826], ["Sc", 0.2592, 0.5511, 0.8024], ["Sm", 0.6449, 0.9021, 0.4569], ["Sm", 0.5812, 0.3767, 0.1584], ["Sm", 0.9441, 0.9188, 0.2787], ["O", 0.836, 0.1258, 0.9232], ["Sm", 0.2567, 0.3895, 0.524], ["O", 0.9685, 0.5868, 0.6084], ["O", 0.0011, 0.2775, 0.3708], ["Sm", 0.4957, 0.3451, 0.7649], ["Sm", 0.2602, 0.1321, 0.8292], ["Sm", 0.0137, 0.1527, 0.0257], ["Sm", 0.4471, 0.6347, 0.5864], ["O", 0.4558, 0.9371, 0.8762], ["O", 0.9708, 0.9563, 0.0709], ["O", 0.3385, 0.0138, 0.2208], ["O", 0.1415, 0.6673, 0.871], ["O", 0.3843, 0.4701, 0.8807], ["O", 0.1484, 0.4216, 0.8434], ["O", 0.4105, 0.221, 0.9172], ["O", 0.2628, 0.558, 0.6316], ["O", 0.6335, 0.2663, 0.3132], ["O", 0.5655, 0.9715, 0.1151], ["Sm", 0.367, 0.9011, 0.0587], ["Sm", 0.0287, 0.5041, 0.9764], ["O", 0.6316, 0.4508, 0.8877], ["O", 0.8226, 0.3498, 0.7482], ["Sm", 0.6039, 0.4002, 0.4607], ["O", 0.8203, 0.9676, 0.4053], ["O", 0.797, 0.3569, 0.4904], ["O", 0.7272, 0.9146, 0.912], ["O", 0.9187, 0.5031, 0.3163], ["Sm", 0.5544, 0.1003, 0.9304], ["O", 0.8962, 0.5907, 0.8556], ["O", 0.9551, 0.3283, 0.9613], ["O", 0.561, 0.791, 0.5916], ["O", 0.1075, 0.0235, 0.3384], ["O", 0.6412, 0.1974, 0.0744], ["O", 0.074, 0.332, 0.5798], ["O", 0.063, 0.7672, 0.3539], ["O", 0.2582, 0.2017, 0.4455], ["O", 0.5801, 0.5012, 0.6377], ["O", 0.8829, 0.1403, 0.1842], ["O", 0.6184, 0.5158, 0.2958], ["Sm", 0.517, 0.6049, 0.9482], ["Sm", 0.5998, 0.8569, 0.7669], ["O", 0.6658, 0.6546, 0.0741], ["O", 0.9259, 0.1386, 0.6433], ["O", 0.0688, 0.1285, 0.8349], ["Sm", 0.4005, 0.1298, 0.5532], ["O", 0.4022, 0.2611, 0.1964], ["Sm", 0.4471, 0.6143, 0.2826], ["Sm", 0.519, 0.1138, 0.2465], ["Sm", 0.309, 0.3699, 0.0394], ["Sc", 0.6095, 0.8042, 0.1586], ["O", 0.3248, 0.2696, 0.6822], ["O", 0.4018, 0.6913, 0.7828], ["O", 0.4234, 0.4889, 0.4443], ["O", 0.9604, 0.6586, 0.0991], ["Sm", 0.8055, 0.7398, 0.9574], ["O", 0.193, 0.2035, 0.0644], ["O", 0.7822, 0.8372, 0.1674], ["Sm", 0.7391, 0.2008, 0.6346], ["Sm", 0.1363, 0.6706, 0.5142], ["O", 0.4415, 0.4989, 0.117]]}, "run_times": ["r²SCAN and HSE06 on the channel's crystal in our DFT code (8 atoms): 8 s on 16 vCPUs (Intel Xeon).", "melt, quench and vibrations of the glass with PET-MAD, 6 runs (95 atoms): 915 to 1,081 s each on 4 vCPUs (AMD EPYC, Intel Xeon).", "r²SCAN relaxation of the glass in our DFT code, 6 runs (95 atoms): 139 to 504 s each on 16 vCPUs (Intel Xeon).", "levels of the glass in our DFT code, once with HSE06 and twice with dielectric-dependent PBE0, 6 runs (95 atoms): 301 to 598 s each on 16 vCPUs (AMD EPYC, Intel Xeon).", "melt and quench of the insulator on the channel with PET-MAD, 10 runs (270 atoms): 989 to 1,342 s each on 16 vCPUs (AMD EPYC).", "r²SCAN relaxation of the stack in our DFT code, 10 runs (366 atoms): 216 to 418 s each on 16 vCPUs (AMD EPYC, Intel Xeon)."]}